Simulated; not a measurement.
{"formula": "Sc6AgC4", "space_group": "Cmcm", "property": "electric field gradients and quadrupole couplings", "method": {"name": "r²SCAN", "program": "dft", "known_error": "In our tests on 74 crystals, none a known magnet or with a U, 83 quadrupole couplings lay typically 10% from the measured ones, but small ones can be far off, and in four salts with nearly degenerate d orbitals Fe's Mössbauer splittings were mostly 1.6 to 3 times too large."}, "notes": ["The gradients are for atoms at rest. Vzz is the tensor's principal value of largest size. A coupling is the size of eQVzz/h, for the isotope's tabulated quadrupole moment Q (Stone, IAEA, INDC(NDS)-0833, 2021). A site's number counts its element's sites in the structure's order.", "The gradients are those of the magnetic state, whose order, uneven filling of the orbitals or slight distortion can give a site a gradient or an asymmetry that the structure's symmetry forbids. Where it makes a site's atoms differ, the largest is given. An NQR line leaves out the hyperfine field of that order, which would split it."], "caution": "Some of these results are doubtful; see the notes after them.", "structure": {"cell": {"a": 3.42, "b": 11.196, "c": 17.781}, "sites": [["Sc", "4a", 0, 0, 0], ["Sc", "4c", 0, 0.1538, 0.25], ["Sc", "8f", 0, 0.2713, 0.5742], ["Sc", "8f", 0, 0.4721, 0.1425], ["Ag", "4c", 0, 0.8572, 0.25], ["C", "8f", 0, 0.0945, 0.1298], ["C", "8f", 0, 0.363, 0.041]], "relaxed_in": "r²SCAN", "starting_structure": "a calculated one from the Alexandria database"}, "values": {"sites": {"Sc1": {"Vzz_1e21_V_per_m2": 3.01, "asymmetry": 0.24, "Vzz_axis": "at 81° to its shortest bond (to C)", "isotope": "45Sc", "quadrupole_coupling_size_MHz": 16.0, "highest_NQR_line_MHz": 3.41}, "Sc2": {"Vzz_1e21_V_per_m2": -10.2, "asymmetry": 0.36, "Vzz_axis": "along c", "isotope": "45Sc", "quadrupole_coupling_size_MHz": 54.3, "highest_NQR_line_MHz": 11.5}, "Sc3": {"Vzz_1e21_V_per_m2": 4.0, "asymmetry": 0.12, "Vzz_axis": "towards a neighbouring C", "isotope": "45Sc", "quadrupole_coupling_size_MHz": 21.3, "highest_NQR_line_MHz": 4.55}, "Sc4": {"Vzz_1e21_V_per_m2": 4.32, "asymmetry": 0.34, "Vzz_axis": "at 72° to its shortest bond (to C)", "isotope": "45Sc", "quadrupole_coupling_size_MHz": 23.0, "highest_NQR_line_MHz": 4.86}, "Ag": {"Vzz_1e21_V_per_m2": 11.2, "asymmetry": 0.67}, "C1": {"Vzz_1e21_V_per_m2": 1.04, "asymmetry": 0.59}, "C2": {"Vzz_1e21_V_per_m2": -1.03, "asymmetry": 0.15}}}, "ground_state": {"method": "r²SCAN", "program": "dft", "energy_above_hull_meV_per_atom": 93, "magnetic_order": "antiferromagnetic"}, "notes_on_the_results": {"notes": ["At Ag, C1 and C2, a coarser mesh of k-points may change the gradient by up to a quarter, or by 0.04 × 10²¹ V/m² where it is small.", "The remaining notes are on the crystal's structure and ground state.", "Each spin is spread over several atoms or lies between them. The spin density's absolute value adds up to 0.60 μB per formula unit, and the moments within atomic spheres, without their signs, to 0.18. The state that counts as parallel spins has a net moment of 0.67 μB per formula unit. DFT often gives a metal weak moments that the real one lacks, so this one's may not be real."]}, "run_times": {"this_property": ["r²SCAN single point with electric field gradients, 2 runs (44 atoms, spin-polarised): 5.7 min (192 k-points) and 5.7 min (80 k-points) on 16 vCPUs (Intel Xeon)."]}}